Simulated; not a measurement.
{"formula": "SiS2", "space_group": "P2_1/c", "property": "point defect", "of": {"defect": "Si on S's site", "site": ["S", "4e", 0.4054, 0.1372, 0.5843]}, "method": {"name": "DD-RSH-CAM supercell at one k-point, with the atoms held where r²SCAN left them after a search in PBEsol, and corrected for its size", "program": "VASP 6.6.1, with our DFT code for the band gap and the permittivities, and pydefect 0.10.1 for the correction"}, "notes": ["Only the nearest neighbours are listed, so longer bonds may be left out.", "The remaining notes are on the crystal's structure and ground state.", "The gap in r²SCAN is typically 20 to 30% too narrow, by our tests."], "caution": "The crystal's structure or ground state is in some doubt; see the notes after the results.", "values": {"host_band_gap_eV": 4.68, "stable_charges": [2, 1, 0, -1], "transition_levels": [{"charges": "+2/+1", "above_valence_band_eV": 1.43, "below_conduction_band_eV": 3.25}, {"charges": "+1/0", "above_valence_band_eV": 1.71, "below_conduction_band_eV": 2.97}, {"charges": "0/-1", "above_valence_band_eV": 3.37, "below_conduction_band_eV": 1.32}]}, "structure": {"cell": {"a": 7.39, "b": 7.52, "c": 15.081, "beta": 101.89}, "sites": [["Si", "4e", 0.0591, 0.1406, 0.3365], ["Si", "4e", 0.1966, 0.1294, 0.6645], ["Si", "4e", 0.3653, 0.1295, 0.0009], ["S", "4e", 0.0863, 0.611, 0.9036], ["S", "4e", 0.0894, 0.1276, 0.921], ["S", "4e", 0.2242, 0.6228, 0.2308], ["S", "4e", 0.2554, 0.1409, 0.2495], ["S", "4e", 0.4054, 0.1372, 0.5843], ["S", "4e", 0.4143, 0.6184, 0.5713]], "relaxed_in": "r²SCAN", "starting_structure": "a calculated one from the Materials Project"}, "ground_state": {"method": "r²SCAN", "program": "our DFT code", "energy_above_hull_meV_per_atom": 18, "magnetic_order": "none"}, "notes_on_the_results": {"notes": ["Charges from +2 to −2 were calculated, in a supercell of 72 atoms whose images lie 10.5 Å apart. There, at one mean-value k-point, away from Γ, VASP relaxed 18 defect structures with PBEsol, and then, with r²SCAN, the best at each charge that the defect held. A relaxation stops, often at its first step in the second functional, once it is predicted to gain under 4 meV more in the first or 8 meV in the second, and that gain is counted. One that runs out of steps may have up to 50 meV left. The size correction (after Kumagai and Oba) uses a static permittivity of 5.5 to 6.4 by axis. Of three sites it is on the one that is lowest at a charge of −2, by 0.30 and 0.59 eV in PBEsol. Its other charges were started only there, and on another site its levels may differ. Of the six sites that S has, only three were calculated.", "VASP then ran DD-RSH-CAM on six of the defect's structures and on the perfect cell, with the atoms held. Those are the states that were stable in r²SCAN or might become so, and the hybrid hasn't tested any other charge. The valence-band top is the perfect cell's highest level, moved by r²SCAN's step from its k-point to the true top, and the gap of 4.7 eV is DD-RSH-CAM's by our DFT code. DD-RSH-CAM's share of exact exchange falls from 100% at short range to 22% at long range, which is the inverse of the crystal's electronic permittivity, and is half way between at 0.4 Å.", "As the Fermi level rises through the gap, the defect's charge goes from +2 to +1, then 0, then −1. (+2/+1) lies 1.43 eV above the valence-band top and 3.25 eV below the conduction-band bottom. (+1/0) lies 1.71 eV above the valence-band top and 2.97 eV below the conduction-band bottom. (0/−1) lies 3.37 eV above the valence-band top and 1.32 eV below the conduction-band bottom.", "Counting from the valence-band top, the study from r²SCAN's energies, in HSE06's gap of 3.9 eV, has (+2/+1) at 0.91 eV; (+1/0) at 1.29 eV; (0/−1) at 2.74 eV. That puts (+2/+1) 2.95 eV, (+1/0) 2.57 eV and (0/−1) 1.13 eV below HSE06's conduction-band bottom.", "At a charge of −1, with one unpaired electron and 70% of the atoms' spin on one Si, it has 2 Si at 2.29 Å, where S had 2 Si at 2.15 Å, and lies 0.4 Å off the site. At a charge of 0, it has 2 Si at 2.25 to 2.34 Å and 1 S at 2.37 Å, where S had 2 Si at 2.15 Å, and lies 0.8 Å off the site. At a charge of +1, with one unpaired electron and 50% of the atoms' spin on one Si, it has 2 Si at 2.26 to 2.35 Å and 1 S at 2.31 Å, where S had 2 Si at 2.15 Å, and lies 1.1 Å off the site. At a charge of +2, it has 2 S at 2.26 to 2.33 Å and 2 Si at 2.29 to 2.38 Å, where S had 2 Si at 2.15 Å, and lies 1.5 Å off the site.", "The remaining notes are on the crystal's structure and ground state.", "The crystal lies 18 meV per atom above another structure of this formula, one built by analogy with a form of GeS₂, in space group P2_1/c too, whose strongest bonds, judged by their lengths, form layers.", "Another structure of this formula, a measured one (COD 1010272) in space group Ibam, whose strongest bonds, judged by their lengths, form chains, lies 16 meV per atom below the crystal."], "on_the_method": {"known_error": "This sort of defect wasn't checked systematically, but donors' levels deeper than 0.1 eV were 0.4 eV from measured ones on average, and anion vacancies' 0.2 eV."}}, "run_times": {"this_property": ["Our DFT code, r²SCAN DFPT permittivity and Born charges with their ground state (36 atoms, 12 k-points, further k-points of its own for the field's response): 52 s on 16 vCPUs (AMD EPYC).", "Our DFT code, RPA@r²SCAN dielectric matrix at one q-point with its ground state (36 atoms, 2 k-points, 3,421 empty bands, 100 eV screening cutoff): 7.5 min on 16 vCPUs (Intel Xeon).", "Our DFT code, DD-RSH-CAM single point (36 atoms, 9 k-points): 88 s on 32 vCPUs (AMD EPYC).", "Our DFT code, DD-RSH-CAM's screened stand-in single point with band energies (36 atoms, 9 k-points, bands at 1 k-point): 2.0 min on 32 vCPUs (AMD EPYC).", "Our DFT code, r²SCAN single point (36 atoms, 12 k-points): 10 s on 4 vCPUs (AMD EPYC).", "Our DFT code, HSE06 single point with band energies (36 atoms, 9 k-points, bands at 1 k-point): 1.7 min on 32 vCPUs (AMD EPYC).", "Our DFT code, r²SCAN single point with band energies (36 atoms, 24 k-points, bands at 4 k-points): 14 s on 16 vCPUs (AMD EPYC).", "Our DFT code, r²SCAN DFPT Γ-point phonons, permittivity and Born charges with their ground state (36 atoms, 12 k-points, further k-points of its own for the field's response): 2.0 min on 16 vCPUs (AMD EPYC).", "pydefect, finite-size charge corrections, 32 runs: 2 to 6 s each on 4 vCPUs (AMD EPYC), summing to 96 s.", "Its runs, timed or not, include those on the perfect crystal, and the semilocal search for the defect's structures."]}}